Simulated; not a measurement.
{"formula": "RbNaCa2Cl6", "space_group": "R3", "property": "relaxed structure and formation energy", "method": {"name": "r²SCAN+rVV10", "program": "dft"}, "notes": ["A learned potential took the relaxation's first steps, and DFT finished it. No distortion of lower symmetry was looked for, except any that an order of spins or orbitals brings, so the crystal may be unstable against one.", "The hull is built from a list of measured and predicted phases of these elements, in the same method. Most of those were relaxed by a learned potential and then loosely by DFT, which in a few left the potential's cell as it was.", "A label such as Ca1 counts that element's sites, in the structure's order.", "The formation energy is relative to bcc Rb, bcc Na, fcc Ca and Cl₂ molecules.", "Our list of phases has no other structure of this formula, so none was compared.", "The gap of a halide in r²SCAN+rVV10 is typically 25 to 35% too narrow, by our tests."], "structure": {"cell": {"a": 7.259, "c": 18.554}, "sites": [["Rb", "3a", 0, 0, 0], ["Na", "3a", 0, 0, 0.4675], ["Ca", "3a", 0, 0, 0.2625], ["Ca", "3a", 0, 0, 0.7713], ["Cl", "9b", 0.0067, 0.3738, 0.5216], ["Cl", "9b", 0.0144, 0.5785, 0.0249]], "relaxed_in": "r²SCAN+rVV10", "before_relaxation": {"source": "a calculated one from the Alexandria database", "space_group": "R3", "cell": {"a": 7.346, "c": 19.061}, "sites": [["Rb", "3a", 0, 0, 0], ["Na", "3a", 0, 0, 0.4705], ["Ca", "3a", 0, 0, 0.2651], ["Ca", "3a", 0, 0, 0.775], ["Cl", "9b", 0.0061, 0.377, 0.5243], ["Cl", "9b", 0.0146, 0.5756, 0.0281]]}}, "values": {"formation_energy_eV_per_atom": -2.562, "energy_above_hull_meV_per_atom": 33, "cohesive_energy_eV_per_atom": 3.99, "band_gap_eV": 5.96, "gap_is_direct": false, "least_direct_gap_eV": 5.98, "density_g_per_cm3": 2.36, "volume_Å3_per_atom": 28.22, "magnetic_order": "none", "dimensions_of_bonding": 3, "is_polar": true, "nearest_neighbours_Å": {"Ca–Cl": 2.69, "Na–Cl": 2.87, "Rb–Cl": 3.15}, "neighbours": {"Rb": "6 Cl (3 at 3.15 and 3 at 3.51 Å) [6 more Cl at 4.17 to 4.20 Å]", "Na": "6 Cl (3 at 2.87 and 3 at 2.90 Å)", "Ca1": "6 Cl (3 at 2.71 and 3 at 2.73 Å) [CaCl₆ octahedron, angles 82 to 96°]", "Ca2": "6 Cl (3 at 2.69 and 3 at 2.74 Å) [CaCl₆ octahedron, angles 82 to 95°]", "Cl1": "2 Ca at 2.71 and 2.74 Å, 1 Na at 2.87 Å and 1 Rb at 3.51 Å", "Cl2": "2 Ca at 2.69 and 2.73 Å, 1 Na at 2.90 Å and 1 Rb at 3.15 Å"}, "shortest_distances_of_other_pairs_Å": {"Na–Ca": 3.8}, "lowest_mixture_of_other_formulas": [{"formula": "RbCaCl3", "space_group": "Pnma", "share_of_atoms": 0.5, "formation_energy_eV_per_atom": -2.646, "structure_is_from": "Alexandria"}, {"formula": "CaCl2", "space_group": "Pbca", "share_of_atoms": 0.3, "formation_energy_eV_per_atom": -2.808, "structure_is_by_analogy": true}, {"formula": "NaCl", "space_group": "Fm-3m", "share_of_atoms": 0.2, "formation_energy_eV_per_atom": -2.147, "structure_is_from": "the Materials Project"}], "energy_above_that_mixture_meV_per_atom": 33}, "notes_on_the_results": {"notes": ["Through its 6 Cl, Na shares a face with 1 Ca, edges with 3 Ca, and corners with 3 Ca. Through its 6 Cl, Ca1 shares a face with 1 Na, and corners with 3 Na and 6 Ca (Ca–Cl–Ca 139 to 157°). Through its 6 Cl, Ca2 shares edges with 3 Na, and corners with 6 Ca (Ca–Cl–Ca 139 to 157°). That count leaves out Rb.", "The CaCl₂ in the mixture lies 10 meV per atom below a measured form, which is in space group Pnnm (COD 1011280).", "No moments survive from a start with parallel spins.", "The band gap is indirect, from a point near k = (0, 0, 0.38) to Γ. At their nearest, the two edges' k-points lie 0.13 Å⁻¹ apart. The least direct gap lies at Γ. Here k is in the reciprocal axes of the conventional cell."], "on_the_method": {"known_error": "On compounds with a large volume per atom in our tests, it missed measured formation enthalpies by 0.06 eV per atom and volumes by 1.7% on average. Its competing phases and elements may have used any of our builds. Put on one zero, their energies agreed within 0.13 meV per atom in nine of ten, but about one magnetic run in fifty ended in another state."}}, "run_times": {"relaxation_and_ground_state": ["The learned potential PET-MAD, first guess at the structure, which DFT may not use (10 atoms): 11 s on 4 vCPUs (AMD EPYC).", "r²SCAN+rVV10 single point, 2 runs (10 atoms): 15 s (5×5×5 k-mesh) and 16 s (50 k-points, spin-polarised) on 4 vCPUs (Intel Xeon).", "r²SCAN+rVV10 relaxation (10 atoms, 50 k-points, 5 steps): 8 s on 16 vCPUs (Intel Xeon).", "r²SCAN+rVV10 single point with band energies, 2 runs (10 atoms, 50 k-points): 15 s (bands at 10 k-points) and 28 s (bands at 41 k-points) on 4 vCPUs (Intel Xeon).", "Together these used 7.8 vCPU-minutes."]}}